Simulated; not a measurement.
{"formula": "Ba2AgAu3", "space_group": "Fmmm", "property": "electric field gradients and quadrupole couplings", "method": {"name": "r²SCAN", "program": "dft", "known_error": "These runs use's own PAW data, which differ from the ground state's."}, "notes": ["The gradients are for atoms at rest. Vzz is the tensor's principal value of largest size. A coupling is the size of eQVzz/h, for the isotope's tabulated quadrupole moment Q (Stone, IAEA, INDC(NDS)-0833, 2021). A site's number counts its element's sites in the structure's order.", "Spin–orbit coupling is left out, which can move the gradients at and beside Au. In our tests it moved some heavy elements' by next to nothing, and Bi's in Bi₂Se₃ by over half."], "values": {"sites": {"Ba1": {"Vzz_1e21_V_per_m2": 0.91, "asymmetry": 0.07, "isotope": "137Ba", "quadrupole_coupling_size_MHz": 5.2, "highest_NQR_line_MHz": 2.6}, "Ba2": {"Vzz_1e21_V_per_m2": null}, "Ag": {"Vzz_1e21_V_per_m2": 11.0, "asymmetry": 0.01}, "Au1": {"Vzz_1e21_V_per_m2": 24.0, "asymmetry": 0.05, "Vzz_axis": "along a", "isotope": "197Au", "quadrupole_coupling_size_MHz": 318, "highest_NQR_line_MHz": 159}, "Au2": {"Vzz_1e21_V_per_m2": 24.7, "asymmetry": 0.04, "Vzz_axis": "along a", "isotope": "197Au", "quadrupole_coupling_size_MHz": 327, "highest_NQR_line_MHz": 164}}}, "structure": {"cell": {"a": 8.461, "b": 9.674, "c": 16.782}, "sites": [["Ba", "8f", 0.25, 0.25, 0.25], ["Ba", "8g", 0.2474, 0, 0], ["Ag", "8i", 0, 0, 0.3334], ["Au", "8i", 0, 0, 0.1683], ["Au", "16m", 0, 0.2473, 0.4162]], "relaxed_in": "r²SCAN", "starting_structure": "a calculated one from the Alexandria database"}, "ground_state": {"method": "r²SCAN", "program": "dft", "energy_above_hull_meV_per_atom": 0, "magnetic_order": "none"}, "notes_on_the_results": {"notes": ["In 10²¹ V/m², Vzz comes out as +0.79 (asymmetry 0.16) at Ba2. That isn't given as a value, since it changes much with the k-points.", "By Löwdin's projections in the DFT code, Au1's d orbitals hold 9.76 electrons, and dxy + dx²−y² − (dxz + dyz)/2 − dz² is −0.01, with z along the axis of Vzz; Au2's d orbitals hold 9.76 electrons, and dxy + dx²−y² − (dxz + dyz)/2 − dz² is −0.01, with z along the axis of Vzz. These counts move charge from anions to cations, so they compare only between sites with like neighbours, and to about 0.03 electron. A positive imbalance makes Vzz more positive, but uneven p orbitals, which aren't counted, often outweigh it.", "The gradient at Au1 and Au2 is less sure than the known error says. Those of linear gold(I) were 11 to 38% too small, and those of square-planar gold(III) up to 1.9 mm/s off, most of all where the measured one is near zero.", "At Ba1 and Ag, a coarser mesh of k-points may change the gradient by up to a quarter, or by 0.04 × 10²¹ V/m² where it is small."]}, "run_times": {"this_property": ["r²SCAN single point with electric field gradients (12 atoms, 600 k-points): 80 s on 4 vCPUs (Intel Xeon).", "r²SCAN single point with electric field gradients on a coarser k-mesh as a check (12 atoms, 252 k-points): 49 s on 4 vCPUs (Intel Xeon).", "r²SCAN single point (12 atoms, 252 k-points): 19 s on 16 vCPUs (AMD EPYC).", "Together these used 14 vCPU-minutes."]}}